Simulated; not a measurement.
{"formula": "Rb2SrOs2O7", "space_group": "I4/mmm", "property": "a calculation that gave no result", "of": {"calculation": "magnetocrystalline anisotropy", "settings": {"functional": "r2SCAN", "self-consistent": false}}, "method": {"name": "magnetocrystalline anisotropy, for the crystal as relaxed in r²SCAN", "program": "dft"}, "notes": ["The remaining notes are on the crystal's structure and ground state.", "With spin–orbit coupling a gap in r²SCAN is usually too narrow, so it needn't be nearer the real one than the gap without.", "The magnetic orders were compared without spin–orbit coupling, which is strong on Os, and can change which is lowest.", "r²SCAN can choose the wrong magnetic order, or give one to a crystal that really has none."], "caution": "The crystal's structure or ground state is in some doubt; see the notes after the results.", "structure": {"cell": {"a": 3.92, "c": 22.241}, "sites": [["Rb", "4e", 0, 0, 0.1914], ["Sr", "2a", 0, 0, 0], ["Os", "4e", 0, 0, 0.4083], ["O", "2b", 0, 0, 0.5], ["O", "4e", 0, 0, 0.3246], ["O", "8g", 0, 0.5, 0.0854]], "relaxed_in": "r²SCAN", "starting_structure": "a calculated one from the Open Quantum Materials Database"}, "ground_state": {"method": "r²SCAN", "program": "dft", "energy_above_hull_meV_per_atom": 12, "magnetic_order": "antiferromagnetic"}, "notes_on_the_results": {"notes": ["The anisotropy is not settled, since the spins' response to spin–orbit coupling could not be solved in second variation. Self-consistent runs, which don't need that response, weren't made.", "The remaining notes are on the crystal's structure and ground state.", "Without a U, the gap in r²SCAN of a compound with moments on an open d shell can be several times too narrow."]}, "run_times": {"this_calculation": ["r²SCAN single point with force-theorem magnetic anisotropy, stopped by an error (24 atoms, 60 k-points, spin-polarised): 76 s on 16 vCPUs (Intel Xeon).", "r²SCAN single point (24 atoms, 60 k-points, spin-polarised): 57 s on 16 vCPUs (Intel Xeon).", "pymatgen, Ewald sums of magnetic dipoles: 2 s on 4 vCPUs (AMD EPYC).", "Together these used 36 vCPU-minutes."]}}